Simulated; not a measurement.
{"formula": "Cu3ScS3", "space_group": "R-3", "property": "band gap", "method": {"name": "HSE06, without phonons or spin–orbit coupling, but for the values that name the coupling", "program": "dft", "known_error": "In our tests on 80 compounds of Cu or Ag, HSE06 missed the measured gap by 0.35 eV on average, and was usually too narrow."}, "notes": ["Coordinates of k are in the reciprocal axes of the conventional cell."], "values": {"band_gap_eV": 1.95, "gap_type": "indirect", "valence_top_at": "Γ", "conduction_bottom_at": "zone-boundary point k = (0.5, 0, 0.5)", "least_direct_gap_eV": 2.2, "least_direct_gap_at": "Γ", "band_gap_with_spin_orbit_eV": 1.94}, "measured": ["Measured on Cu3ScS3 (trigonal, P-3): band gap 1.86 eV (thermal gap from conductivity)."], "structure": {"cell": {"a": 6.534, "c": 18.449}, "sites": [["Cu", "18f", 0.0001, 0.335, 0.1239], ["Sc", "6c", 0, 0, 0.3337], ["S", "18f", 0.0014, 0.3388, 0.9204]], "relaxed_in": "r²SCAN", "starting_structure": "a calculated one from the Materials Project"}, "ground_state": {"method": "r²SCAN", "program": "dft", "energy_above_hull_meV_per_atom": 10, "band_gap_eV": 1.2, "magnetic_order": "none"}, "notes_on_the_results": {"notes": ["The gap with spin–orbit coupling is HSE06's, less the 0.01 eV that the coupling takes from the gap in r²SCAN on this structure."]}, "run_times": {"this_property": ["HSE06 single point with band energies (14 atoms, 4×4×4 k-mesh, bands at 1 k-point): 35 s on 16 vCPUs (AMD EPYC).", "r²SCAN+SOC single point with band energies (14 atoms, 50 k-points, with a search for the band edges over many further k-points): 14 s on 16 vCPUs (AMD EPYC).", "Together these used 13 vCPU-minutes.", "Of these, the runs added for a study of the band edges with spin–orbit coupling (methods run: r²SCAN+SOC) used 3.7 vCPU-minutes.", "A calculation may also rest on runs that weren't added for it."]}}